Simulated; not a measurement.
{"film": "amorphous In–Ge oxide (In:Ge = 5:1)", "defect": "one added H", "series": "Added H atoms in amorphous In–Ge oxide (In:Ge = 5:1), from site to site", "method": "Plane-wave PAW DFT in our DFT code, at the one k-point (¼, ¼, ¼) and at the film's own fixed lattice. r²SCAN found the structures, with the middle of a smooth cutoff at 330 eV in the searches and then at 540 eV. HSE06, DD-PBE0 and HISS are single points at those structures, at 510 eV. DD-PBE0 has 1/ε∞ = 0.26 of exact exchange, by the film's calculated ε∞, and HISS is a double range-separated hybrid. An even number of electrons was relaxed without spin, and then tested for a lower magnetic state in r²SCAN, but in the hybrids only at saddles with a narrow gap. \"HSE06, relaxed\" is no single point, but has each structure converged again in HSE06. At each charge DFT relaxed starting structures about the site, and for a full shell that stayed there a learned potential proposed more. The lowest form at the site was taken, which needn't be the lowest in the cell. Where hops were searched, it then settled, step by step, into any lower minimum that it reaches with its electrons kept, either over less than 0.2 eV or, if that minimum is no hop away, by a way no higher than its lowest hop. Values are for the settled form unless they say otherwise. H was searched throughout one sphere, of radius 3.5 Å about an O, so its forms lie at different places. At +1 it's a hydroxyl. At −1 it was searched as H⁻ on metal, and separately as a hydroxyl beside two electrons that metals trap within 4.2 Å of the H, and a level takes the lower of those in each method unless it says otherwise. That second search mostly began by drawing two metals together as the O between them made way, or by making room for a lone pair on any Sn, Sb or Ge. It had no learned potential, hops or settling, so how fast its form arises is unknown, and charge 0 wasn't started from it. A formation energy has the Fermi level at the conduction edge, counts O from ½O₂ and H from ½H₂ at rest, and has Kumagai and Oba's correction for a charge's images. A level (q/q′) is the Fermi level at which those charges tie. Levels are counted from the same method's conduction edge in the perfect cell, with its atoms at rest, so a negative one is in the gap and a positive one in the band. That edge is at Γ, from a 2×2×2 mesh. Electrons that spread over more than a quarter of the atoms are the band's, and give no value. Atoms' shares and charges, lengths and harmonic wavenumbers are r²SCAN's. A free energy adds the ideal gas and three modes for each atom that comes or goes, and no other change in the film's vibrations or edges. To see whether the glass itself had relaxed, each full shell's form was undone, with any missing O put back in the best of up to 25 holes. A form one hop away wasn't, and may include such a gain. It's the end of one of the lowest few hops, and others may end lower. A metal counts as bonded to O and to H within 2.65 and 2.45 Å for In and 2.35 and 2.1 Å for Ge. A bond to O is broken or made if it passes that by 0.15 Å on both sides. Coordinates are in Å from the O, the vacant site, the H or the middle of two H.", "film's_making": "The film is modelled by 6 cubic and periodic cells of 155 atoms, with no surface and no hydrogen of their own. They're fully oxidised (In at +3, Ge at +4), so no cation dopes them, and they have no carriers. A learned potential cooled each from a melt, at 30 K/ps from 1,900 to 700 K, at no pressure. Its cations began mixed at random, and cells so small can't show whether they would separate. 1 more of this film's cells was dropped for beginning to crystallise. r²SCAN relaxed the cells to zero pressure, though a cube keeps a shear stress, mostly of 1 to 2 GPa, and aged them: it put a vacancy (neutral, and +2) or a proton at each O, or a hydride beside each metal atom, relaxed, undid that and relaxed again, and kept forms that were over 0.04 eV lower with no O–O or metal–metal bond. A wider search can still find lower ones. A sputtered or ALD film isn't made so, and its structure may differ.", "known_errors": "A random sample of defects was repeated, across some tens of amorphous oxides of In or Sn with various other cations. At the same structures, 34 r²SCAN levels differed in VASP by 0.03 eV, and 70 formation energies by 0.05 (root mean squares; 2 and 4% of the gap). From each method's conduction edge, 136 levels lay on average 0.53 eV higher in r²SCAN than in the RPA with G₀W₀'s edge, and 0.38 higher in HSE06 (20 and 14% of G₀W₀'s gap). DD-PBE0's and HISS's differed from the RPA's by 2 and 4% of it (root mean squares), though their gaps are 19 and 23% wider. None of those was a one-electron level, or that of a hydroxyl's own search. At 16 sites in ten oxides with other cations than In, Ga and Zn, about 50% more starts were added to r²SCAN's search for a hydroxyl at −1. Fourteen kept their energy within 0.05 eV. One came out 0.09 eV higher, and one 0.74 lower, which lowers its level by about a third of r²SCAN's gap. The following tests are of the same methods in amorphous In–Ga–Zn oxides. At 34 sites r²SCAN's search was repeated with twice the effort and another seed. Of their 60 forms, 49 kept their energy within 0.05 eV. Seven came out lower, by up to 0.4 eV (about 30% of r²SCAN's gap), and four higher, by up to 0.75. Forms in five compositions were relaxed again in cells eight times as large, in r²SCAN at the lower cutoff and with no new search. Some bare vacancies then gave their electrons to the band, and fell by 0.4 to 1.5 eV (30% of r²SCAN's gap or more), so the small cell can hold forms that a film wouldn't. They were all three neutral ones whose filled level lay within 0.3 eV of the conduction edge, three of 13 from there to 0.7, and seven of nine at +1 within 0.6, but none of 13 deeper forms. With electrons kept at the defect, 39 levels moved by 0.05 eV (root mean square; 4% of that gap), and 81 formation energies by 0.06, but 20 others, in which more than five atoms move over 0.5 Å, by 0.18 (15%). Those tests were made before the hydroxyl was searched at −1. With about twice the starts its energy stayed within 0.05 eV at 17 of 24 sites, fell at six, by up to 0.3 eV (about 25% of r²SCAN's gap), and rose at one, by 0.4. A site then also starts from the whole cell's other minima, which lowered about one in eight, by a median of 0.3 eV and up to 1.2. Others may be missed by as much. In cells eight times as large, 20 forms with two electrons trapped beside one H were relaxed again too. Five of the nine whose filled level lay over r²SCAN's conduction edge or within 0.3 eV of it gave them to the band, but none of 11 deeper ones. With their electrons kept, their levels moved by 0.05 eV (root mean square; 3% of r²SCAN's gap). With the hydroxyl, 13 r²SCAN levels differed in VASP by 0.02 eV (2% of the gap), and 11 lay on average 0.57 eV over the RPA's, HSE06's 0.36 over, DD-PBE0's 0.04 under and HISS's 0.06 over (19, 12, 1 and 2% of G₀W₀'s gap). The correction for images puts its whole charge at the H, which by a model of two point charges lowers its level by about 0.02 eV.", "lab_check": "Nothing that this method gives for defects in this film has been checked against measurements. Against six measured amorphous oxides with Sn or Mg, HSE06's gaps were on average 31% too narrow, and HISS's and DD-PBE0's 12 and 15% off (root mean squares). What follows is of the same method in oxides of In, Ga and Zn alone. We found no measured thermodynamic level or formation energy of this defect in an amorphous film, so those and their trends with composition are unchecked. r²SCAN and HSE06 make H a shallow donor in crystalline ZnO, In₂O₃ and β-Ga₂O₃, as H or muonium is observed to be, while DD-PBE0 and HISS put its (+1/−1) level 0.3 eV under β-Ga₂O₃'s conduction edge. In dense amorphous InGaZnO₄ each method makes the lowest H⁺ stabler than the lowest H⁻ up to the conduction edge, in all eight cells, and in HSE06 no neutral atom was stable at any of 58 sites, as measured carriers and muons imply. A hydroxyl beside two trapped electrons, which was searched after that check, is stabler than the cell's lowest H⁺ at the edge in one of them in DD-PBE0 and HISS, and in none in r²SCAN or HSE06. With no bar set, H⁻'s filled level there (at the 50 or so sites where it stood out from the valence band) was on average 27% shallower in HSE06 than a measured state that grows with H but may be OH's, and 3 to 6% deeper in HISS and DD-PBE0. Five of hydrogen's harmonic wavenumbers in crystalline ZnO and In₂O₃ were 5.3% from measured ones in r²SCAN (root mean square, with the stretches' anharmonicity taken out), which just misses our bar of 5%. HSE06's gap of amorphous InGaZnO₄ is 21% under measured ones, and DD-PBE0's and HISS's are 8 to 9% over.", "cell": {"atoms": "In50 Ge10 O95", "side_Å": 12.81, "film's_density_g/cm³": 6.45}, "site": "cell 3, site 89, an O that was chosen at random, apart from its cell's others", "cell's_gap_eV": {"r²SCAN": 1.35, "HSE06": 2.29, "DD-PBE0": 3.08, "HISS": 3.17, "HSE06, relaxed": 2.35}, "calculated_static_permittivity_in_the_correction": 15.0, "charges": [{"charge": "+1", "starting_structures": "59, of which 10 went to another place or bonding", "hydrogen_is": "a hydroxyl", "hydrogen": [{"nearest_O_Å": 0.984, "next_O_Å": 1.82, "between_those_O_Å": 2.79, "nearest_O's_metals": "In at 2.20 Å (6 O), In at 2.29 Å (6 O), In at 2.40 Å (6 O)", "Bader_charge_e": 0.6}], "from_the_chosen_site_Å": 2.67, "film's_change": {"furthest_move": "In by 0.34 Å"}, "atoms_within_3.5_Å_xyz": "H 0.00 0.00 0.00; O -0.87 -0.31 0.34; O 1.70 0.31 -0.55; In -2.12 1.39 -0.30; O 0.41 -1.26 -2.19; In -0.29 0.26 2.59; O -0.34 2.23 -1.34; In -1.30 -2.14 -0.98; In 1.77 -1.92 -0.72; In 0.93 1.00 -2.50; O 0.17 -2.93 0.27; O -1.76 1.83 1.78; O 0.79 -1.59 2.82; O 1.23 1.56 2.73; Ge 3.13 1.35 -0.48", "H's_wavenumbers_cm⁻¹": [3368, 1036, 963], "formation_energy_eV": {"r²SCAN": -0.85, "HSE06": -0.63, "DD-PBE0": -0.29, "HISS": -0.21, "HSE06, relaxed": -0.57}, "of_which_the_images'_correction_in_r²SCAN_eV": 0.11, "to_add_for_a_free_energy_eV": {"for its H, against 0.05 bar of H₂": {"100 °C": 0.45, "250 °C": 0.58}}}, {"charge": "0", "searched_without": "any start from the hydroxyl beside trapped electrons, which with one electron may be a form too, and the lowest", "starting_structures": "2, of which 2 gave electrons to the conduction band", "no_form": "r²SCAN found none here, and the hybrids weren't tried."}, {"charge": "−1", "searched_as": "H⁻ on metal", "starting_structures": "45, of which 6 went to another place or bonding and 12 gave electrons to the conduction band", "hydrogen_is": "H on metal", "hydrogen": [{"nearest_O_Å": 2.466, "its_metals": "In at 1.80 Å (5 O), In at 2.16 Å (5 O)", "Bader_charge_e": -0.41}], "from_the_chosen_site_Å": 2.11, "film's_change": {"furthest_move": "O by 0.53 Å", "move_over_0.5_Å": "1 O", "bonds_made": "1 In–O"}, "atoms_within_3.5_Å_xyz": "H 0.00 0.00 0.00; In -1.26 1.23 0.38; In -0.83 -1.80 -0.87; O 1.50 -0.11 1.96; Ge 1.63 -1.60 1.02; O -2.46 -0.66 -0.11; O 2.01 -1.49 -0.66; O -0.68 1.38 -2.14; O 0.12 -2.49 0.98; O -0.13 3.09 0.35; O 0.13 -1.39 -2.78; O -1.56 1.42 2.52; O 2.91 1.65 -0.30", "H's_wavenumbers_cm⁻¹": [1516, 817, 674], "highest_filled_Kohn–Sham_level_with_over_8%_on_H,_where_near_or_over_the_valence_edge_eV": {"r²SCAN": -1.02, "HSE06": -1.83, "DD-PBE0": -2.6, "HISS": -2.64, "HSE06, relaxed": -1.9}, "formation_energy_eV": {"r²SCAN": 1.44, "HSE06": 1.26, "DD-PBE0": 0.9, "HISS": 0.83, "HSE06, relaxed": 1.21}, "of_which_the_images'_correction_in_r²SCAN_eV": 0.09, "to_add_for_a_free_energy_eV": {"for its H, against 0.05 bar of H₂": {"100 °C": 0.3, "250 °C": 0.42}}}, {"charge": "−1", "searched_as": "a hydroxyl beside two trapped electrons", "starting_structures": "108, of which 51 gave electrons to the conduction band, 5 trapped their charge elsewhere in the film and 9 went to another place or bonding", "hydrogen_is": "a hydroxyl", "hydrogen": [{"nearest_O_Å": 0.994, "next_O_Å": 1.59, "between_those_O_Å": 2.54, "nearest_O's_metals": "In at 2.13 Å (5 O), In at 2.22 Å (6 O)", "Bader_charge_e": 0.6}], "trapped_electrons": {"of_the_highest_filled_level": "Ge with 3 O has 23% (and gains 0.87 e), In with 5 O has 9% (and gains 0.25 e)", "closest_of_those_metals": "Ge–In at 2.66 Å, against 3.32 in the perfect film"}, "from_the_chosen_site_Å": 2.74, "film's_change": {"furthest_move": "O by 2.17 Å", "move_over_0.5_Å": "3 O and 1 Ge", "bonds_broken": "2 In–O", "bonds_made": "1 In–O"}, "atoms_within_3.5_Å_xyz": "H 0.00 0.00 0.00; O 0.15 -0.41 0.89; O -0.70 0.90 -1.11; In -1.40 0.75 1.78; O 0.10 -1.92 -1.59; In -0.92 -2.29 0.38; In 0.67 0.21 -2.52; In 0.61 2.67 -0.32; O -2.38 -1.15 1.41; O -0.24 2.58 1.57; O 2.48 -0.64 -1.87; O 2.82 1.25 0.94; Ge 1.89 -1.88 1.90; O 1.72 2.15 -1.96; In -2.58 1.79 -1.32; In 3.37 -0.66 0.05", "H's_wavenumbers_cm⁻¹": [3109, 1100, 933], "trapped_electrons'_Kohn–Sham_level_eV": {"r²SCAN": -0.56, "HSE06": -1.22, "DD-PBE0": -1.97, "HISS": -1.88, "HSE06, relaxed": -1.31}, "formation_energy_eV": {"r²SCAN": 0.93, "HSE06": 0.67, "DD-PBE0": 0.32, "HISS": 0.28, "HSE06, relaxed": 0.63}, "of_which_the_images'_correction_in_r²SCAN_eV": 0.09, "to_add_for_a_free_energy_eV": {"for its H, against 0.05 bar of H₂": {"100 °C": 0.44}}, "relaxed_at_+1,_in_r²SCAN_at_the_lower_cutoff": {"over_the_form_given_at_+1_eV": 0.67, "film's_furthest_atom_from_its_first_place_Å": 0.33}}], "level_(+1/−1)_from_the_conduction_edge_eV": {"r²SCAN": 0.89, "HSE06": 0.65, "DD-PBE0": 0.31, "HISS": 0.24, "HSE06, relaxed": 0.6}, "that_level_with_each_form_at_−1_eV": {"searched as H⁻ on metal": {"r²SCAN": 1.15, "HSE06": 0.94, "DD-PBE0": 0.59, "HISS": 0.52, "HSE06, relaxed": 0.89}, "searched as a hydroxyl beside two trapped electrons": {"r²SCAN": 0.89, "HSE06": 0.65, "DD-PBE0": 0.31, "HISS": 0.24, "HSE06, relaxed": 0.6}}, "stable_charge_at_the_conduction_edge,_before_any_hop": {"r²SCAN": "+1", "HSE06": "+1", "DD-PBE0": "+1", "HISS": "+1", "HSE06, relaxed": "+1"}, "those_methods_agree_on_it": true, "note_on_the_runs": "A run of rough relaxations has up to four, with the time of all and the steps of the longest.", "run_times": ["rough r²SCAN relaxations of a search, in our DFT code, 62 runs (155 to 156 atoms): 90 to 2,093 s each on 4 vCPUs (AMD EPYC, Intel Xeon).", "relaxations with a learned potential, and not DFT, 2 runs (156 atoms): 7 s each on one shared H100.", "r²SCAN relaxation and single point, in our DFT code, 4 runs (155 to 156 atoms): 227 to 630 s each on 8 vCPUs (AMD EPYC, Intel Xeon).", "single points in HSE06, DD-PBE0, HISS, with the search for lower states, in our DFT code, 4 runs (155 to 156 atoms): 36 to 64 s each on one H100.", "HSE06 relaxation and single point, in our DFT code, 4 runs (155 to 156 atoms): 21 to 23 s each on one H100.", "r²SCAN force constants by finite differences, in our DFT code, 3 runs (156 atoms): 392 to 1,214 s each on 8 vCPUs (Intel Xeon).", "the molecule H₂ in each method, in our DFT code (2 atoms): 46 s on one H200.", "single points in r²SCAN, HSE06, DD-PBE0, HISS, with the search for lower states, in our DFT code (155 atoms): 109 s on one H100.", "single points in HSE06, with the search for lower states, in our DFT code (155 atoms): 38 s on one H100."]}